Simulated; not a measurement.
{"formula": "ScAuGe", "space_group": "P6_3mc", "property": "surface energy and work function", "of": {"face": "(1 0 -1 0)", "termination": "AuGe, with 2 Sc at 1.25 Å beneath it as cut"}, "method": {"name": "r²SCAN on a slab", "program": "dft", "known_error": "In our r²SCAN tests, work functions were 0.2 eV too low on average and up to 0.7 (37 faces of 16 crystals), and five elements' mean surface energies within 21% of measurement; compounds' are untested."}, "notes": ["The surface stress is rough: in our test on one face of a metal, it went from 0.8 to 1.9 N/m with the mesh and the thickness.", "The slab is bare and stoichiometric. A learned potential (PET-OMat) chose its cut and starting positions, from which r²SCAN relaxed it. A reconstruction may have been missed, and no other thickness was tried.", "The values leave out spin–orbit coupling."], "structure": {"cell": {"a": 4.324, "c": 6.914}, "sites": [["Sc", "2a", 0, 0, 0], ["Au", "2b", "1/3", "2/3", 0.1949], ["Ge", "2b", "1/3", "2/3", 0.7979]], "relaxed_in": "r²SCAN", "starting_structure": "a measured one from the Crystallography Open Database", "slab": {"atoms": 24, "thickness_A": 15.0, "surface_cell": {"a": 4.32, "b": 6.91, "gamma": 90.0}}}, "values": {"surface_energy_J_per_m2": 1.56, "work_function_eV": 4.82, "tensile_surface_stress_averaged_over_directions_N_per_m": 2.3, "outer_atoms_move_out_from_slab_middle_A": {"Au": -0.14, "Ge": 0.04}}, "ground_state": {"method": "r²SCAN", "program": "dft", "energy_above_hull_meV_per_atom": 0, "magnetic_order": "none"}, "notes_on_the_results": {"notes": ["The cut breaks 13.4 Au–Ge (2.60 Å), 13.4 Sc–Au (2.84 to 3.27 Å) and 13.4 Sc–Ge (2.86 to 3.24 Å) bonds per nm², for the two new faces together.", "Another cut of this face gives 1.5 J/m²."]}, "run_times": {"this_property": ["The learned potential PET-OMat, first guess at the structure, which DFT may not use (6 atoms): 7 s on 4 vCPUs (AMD EPYC).", "The learned potential PET-OMat, screening and relaxations of candidate slabs, 3 runs (at most 112 atoms): from 33 s (1 face) to 3.3 min (12 faces) on 16 vCPUs, summing to 4.7 min.", "r²SCAN relaxation in a fixed cell, 6 runs (cell with vacuum): from 13 s (12 atoms, 81 k-points, 5 steps) to 7.8 min (60 atoms, 20 k-points, 9 steps) on 16 vCPUs (AMD EPYC), summing to 15 min.", "r²SCAN single point, 7 runs: from 37 s (12 atoms, 1,040 k-points) to 3.6 min (60 atoms, 42 k-points, cell with vacuum) on 16 vCPUs, summing to 12 min.", "r²SCAN single point, 4 runs: from 18 s (6 atoms, 1,690 k-points) to 80 s (6 atoms, 1,872 k-points) on 4 vCPUs (AMD EPYC), summing to 3.4 min.", "Together these used 8.5 vCPU-hours.", "These runs were for 6 cuts of its faces together."]}}